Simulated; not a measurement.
{"formula": "MnCo5Zn2", "space_group": "I4/mmm", "property": "electric field gradients and quadrupole couplings", "method": {"name": "r²SCAN", "program": "dft", "known_error": "In our tests on 74 crystals, none a known magnet or with a U, 83 quadrupole couplings lay typically 10% from the measured ones, but small ones can be far off, and in four salts with nearly degenerate d orbitals Fe's Mössbauer splittings were mostly 1.6 to 3 times too large."}, "notes": ["The gradients are for atoms at rest. Vzz is the tensor's principal value of largest size. A coupling is the size of eQVzz/h, for the isotope's tabulated quadrupole moment Q (Stone, IAEA, INDC(NDS)-0833, 2021). A site's number counts its element's sites in the structure's order.", "The gradients are those of the magnetic state, whose order, uneven filling of the orbitals or slight distortion can give a site a gradient or an asymmetry that the structure's symmetry forbids. Where it makes a site's atoms differ, the largest is given. An NQR line leaves out the hyperfine field of that order, which would split it.", "The remaining notes are on the crystal's structure and ground state.", "r²SCAN puts the magnetic metals Cr, Fe and Co too low in energy beside many of their compounds, so one that has been made can seem unstable, most of all where that element is among its competing phases.", "r²SCAN can give a metal moments that are too large, or that the real one lacks, and can choose the wrong order."], "caution": "Some of these results are doubtful; see the notes after them.", "values": {"sites": {"Mn": {"Vzz_1e21_V_per_m2": -0.09, "asymmetry": 0.0, "isotope": "55Mn", "quadrupole_coupling_size_MHz": 0.751, "highest_NQR_line_MHz": 0.225}, "Co1": {"Vzz_1e21_V_per_m2": 2.28, "asymmetry": 0.0, "Vzz_axis": "along c", "isotope": "59Co", "quadrupole_coupling_size_MHz": 23.2, "highest_NQR_line_MHz": 4.97}, "Co2": {"Vzz_1e21_V_per_m2": -2.37, "asymmetry": 0.46, "Vzz_axis": "at right angles to c", "isotope": "59Co", "quadrupole_coupling_size_MHz": 24.1, "highest_NQR_line_MHz": 5.05}, "Zn": {"Vzz_1e21_V_per_m2": -0.61, "asymmetry": 0.0, "isotope": "67Zn", "quadrupole_coupling_size_MHz": 1.79, "highest_NQR_line_MHz": 0.537}}}, "structure": {"cell": {"a": 4.051, "c": 11.364}, "sites": [["Mn", "2a", 0, 0, 0], ["Co", "2b", 0, 0, 0.5], ["Co", "8g", 0, 0.5, 0.1199], ["Zn", "4e", 0, 0, 0.25]], "relaxed_in": "r²SCAN", "starting_structure": "a calculated one from the Alexandria database"}, "ground_state": {"method": "r²SCAN", "program": "dft", "energy_above_hull_meV_per_atom": 67, "magnetic_order": "antiferromagnetic"}, "notes_on_the_results": {"notes": ["By Löwdin's projections, Co1's d orbitals hold 7.63 electrons, and dxy + dx²−y² − (dxz + dyz)/2 − dz² is +0.02, with z along the axis of Vzz; Co2's d orbitals hold 7.91 electrons, and dxy + dx²−y² − (dxz + dyz)/2 − dz² is −0.10, with z along the axis of Vzz. These counts move charge from anions to cations, so they compare only between sites with like neighbours, and to about 0.03 electron. A positive imbalance makes Vzz more positive, but uneven p orbitals, which aren't counted, often outweigh it.", "At Mn and Zn, a coarser mesh of k-points may change the gradient by up to a quarter, or by 0.04 × 10²¹ V/m² where it is small."]}, "run_times": {"this_property": ["r²SCAN single point with electric field gradients, 2 runs (16 atoms, spin-polarised): 25 s (432 k-points) and 46 s (968 k-points) on 16 vCPUs (AMD EPYC).", "r²SCAN single point (16 atoms, 432 k-points, spin-polarised): 33 s on 16 vCPUs (AMD EPYC).", "Together these used 28 vCPU-minutes."]}}